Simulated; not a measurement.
{"formula": "La2SiO5", "space_group": "P2_1/c", "property": "large polarons", "method": {"name": "r²SCAN, by Fröhlich's model and Feynman's solution of it, from the band masses, the Born charges and the vibrations at Γ", "program": "dft", "known_error": "In our tests on six simple semiconductors and halides, the electrons' coupling lay within 20% of the value that follows from measurements in five (listed by Devreese, arXiv:cond-mat/0004497) and was half of it in CuCl (whose measured phonon we took from memory), and holes, edges of d or f bands and compounds of Pb, Bi or Po weren't tested."}, "notes": ["Masses are in electron masses, at the polar phonons' energy from each band edge, and α is the Fröhlich coupling. The model leaves out short-range forces, which can trap a carrier whatever its α.", "Here k is in the reciprocal vectors of the cell that is given.", "The remaining notes are on the crystal's structure and ground state.", "A crystal with this formula and space group has been made, but this one began from another, predicted structure, and needn't have the same arrangement of atoms.", "The gap in r²SCAN is typically 20 to 30% too narrow, by our tests."], "values": {"electron_frohlich_coupling": 3.43, "electron_polaron_binding_meV": 214, "electron_polaron_mass_m_e": 2.4, "hole_frohlich_coupling": null, "hole_polaron_binding_meV": null, "hole_polaron_mass_m_e": null, "mean_longitudinal_polar_phonon_meV": 59}, "structure": {"cell": {"a": 4.28, "b": 10.501, "c": 10.494, "beta": 90.72}, "sites": [["La", "4e", 0.2398, 0.0626, 0.139], ["La", "4e", 0.2447, 0.7081, 0.0787], ["Si", "4e", 0.3325, 0.1359, 0.7004], ["O", "4e", 0.2322, 0.2476, 0.2987], ["O", "4e", 0.2336, 0.5137, 0.2216], ["O", "4e", 0.2471, 0.5973, 0.4821], ["O", "4e", 0.2617, 0.1863, 0.5557], ["O", "4e", 0.2928, 0.6339, 0.7675]], "relaxed_in": "r²SCAN", "starting_structure": "a calculated one from the Alexandria database"}, "ground_state": {"method": "r²SCAN", "program": "dft", "energy_above_hull_meV_per_atom": 66, "magnetic_order": "none"}, "notes_on_the_results": {"notes": ["ε∞ is 3.62 and ε₀ is 14.7, and 1/ε∞ − 1/ε₀, as a mean over directions, is 0.208. The longitudinal polar modes that screen most lie between 36 and 115 meV. One mean stands for them only roughly.", "Electrons, at Γ: the conductivity mass is 1.1, and α uses ⟨√m⟩² = 1.1. Summed over the polar modes, α is 3.43, and with a mean phonon of 59 meV the length √(ħ/2mω) is 7.6 Å. The polaron is bound by 214 meV, and its mass is 2.4. Another valley at a point near k = (0.35, 0, −0.12), 0.09 eV further from the gap, is left out.", "Holes, at the zone-boundary point k = (0.5, 0, 0): their bands are flat in some direction, so they have no mass, and the model doesn't apply.", "The remaining notes are on the crystal's structure and ground state.", "The crystal lies 66 meV per atom above another structure of this formula, one from the Materials Project in space group P2_1/c too but with its atoms arranged differently."]}, "run_times": {"this_property": ["r²SCAN DFPT Γ-point phonons, permittivity and Born charges with their ground state (32 atoms, 24 k-points, further k-points of its own for the field's response): 1.9 min on 16 vCPUs (AMD EPYC).", "r²SCAN single point with band energies, 8 runs (32 atoms, 24 k-points): from 10 s (bands at 10 k-points) to 37 s (bands at 105 k-points) on 16 vCPUs, summing to 2.4 min.", "Together these used 69 vCPU-minutes."]}}